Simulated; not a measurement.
{"series": "added I, on bare CoSi₂(111), ending in a Si–Co–Si trilayer", "what_changes": "the coverage", "about": "These values are gathered from the members' own records, and the series may have further members that aren't given here. A pair of members is compared in the methods that have both. The methods disagree on it if two put it in opposite orders, each by more than any stated margin, and it's otherwise too close to tell if one is within that margin. Signs are counted likewise. A percentage is null where the mean size is within the margin. Agreement between methods doesn't show that they're right.", "quantities": [{"quantity": "the mean energy of 1/2 I₂(g) → I(surface), in eV", "methods_and_checks": ["r²SCAN+rVV10, on the lowest structures that a search on learned potentials and DFT's relaxations found. A mean or a change counts from the starting surface. RPBE and rev-vdW-DF2 are single points on the r²SCAN+rVV10 structures and lattice, and of those only rev-vdW-DF2 has dispersion. The cell keeps the untreated lattice, so a modified layer can be strained. Energies have no zero-point, thermal or spin–orbit terms, and none is a barrier. These values haven't been checked against measurements."], "members": [{"member": "0.9 per nm², or 1/9 for each (1×1) cell of the unreconstructed face", "note": "The added atoms lie on the surface, and break none of its back bonds.", "r²SCAN+rVV10": -1.66, "RPBE": -1.01, "rev-vdW-DF2": -1.45}, {"member": "3.6 per nm², or 4/9 for each (1×1) cell of the unreconstructed face", "note": "The added atoms lie on the surface, and break none of its back bonds.", "r²SCAN+rVV10": -1.66, "RPBE": -0.96, "rev-vdW-DF2": -1.44}, {"member": "8.2 per nm², or 1 for each (1×1) cell of the unreconstructed face", "note": "The added atoms lie on the surface, and break none of its back bonds.", "r²SCAN+rVV10": -1.44, "RPBE": -0.56, "rev-vdW-DF2": -1.2}, {"member": "12.8 per nm², or 14/9 for each (1×1) cell of the unreconstructed face", "note": "Back bonds broken in the cell: 12. Added atoms that lie beneath a neighbour: 2. Atoms other than H, N, O, S and halogens that lie over 1.2 Å from the starting places that they best match: 1 Co (up to 2.8 Å) and 3 Si (up to 6.4 Å; 3 lifted by over 1.5 Å, and at most 5.8). New bonds among the surface's own atoms: 1 Co–Si and 1 Si–Si. DFT also reached a lower structure, which doesn't count, as I had come off it. The lowest that doesn't count lies 0.36 eV a cell below this one (3% of the first reaction's size). Its own record lists a doubt.", "r²SCAN+rVV10": -0.81, "RPBE": -0.25, "rev-vdW-DF2": -0.71}], "agreement": {"margin": 0.03, "all methods": {"on_each_member's_sign": {"agree": 4, "disagree": 0}, "on_each_pair's_order": {"agree": 5, "disagree": 0, "too_close_to_tell": 1}}, "RPBE against r²SCAN+rVV10": {"on_each_member's_sign": {"agree": 4, "disagree": 0}, "on_each_pair's_order": {"agree": 5, "disagree": 0, "too_close_to_tell": 1}, "mean_difference": 0.698, "mean_absolute_difference_as_percent_of_the_mean_size": 50.1, "mean_absolute_difference_in_changes_between_members_as_percent_of_their_mean_size": 36.5}, "rev-vdW-DF2 against r²SCAN+rVV10": {"on_each_member's_sign": {"agree": 4, "disagree": 0}, "on_each_pair's_order": {"agree": 5, "disagree": 0, "too_close_to_tell": 1}, "mean_difference": 0.193, "mean_absolute_difference_as_percent_of_the_mean_size": 13.8, "mean_absolute_difference_in_changes_between_members_as_percent_of_their_mean_size": 15.5}}}, {"quantity": "the change of the work function, in eV", "methods_and_checks": [{"for": ["0.9 per nm², or 1/9 for each (1×1) cell of the unreconstructed face", "3.6 per nm², or 4/9 for each (1×1) cell of the unreconstructed face", "8.2 per nm², or 1 for each (1×1) cell of the unreconstructed face"], "about": "r²SCAN+rVV10, on the lowest structures that a search on learned potentials and DFT's relaxations found. A mean or a change counts from the starting surface. RPBE and rev-vdW-DF2 are single points on the r²SCAN+rVV10 structures and lattice, and of those only rev-vdW-DF2 has dispersion. The cell keeps the untreated lattice, so a modified layer can be strained. Energies have no zero-point, thermal or spin–orbit terms, and none is a barrier. These values haven't been checked against measurements."}, {"for": ["12.8 per nm², or 14/9 for each (1×1) cell of the unreconstructed face"], "about": "r²SCAN+rVV10, on the lowest structures that a search on learned potentials and DFT's relaxations found. A mean or a change counts from the starting surface. RPBE and rev-vdW-DF2 are single points on the r²SCAN+rVV10 structures and lattice, and of those only rev-vdW-DF2 has dispersion. The cell keeps the untreated lattice, so a modified layer can be strained. Energies have no zero-point, thermal or spin–orbit terms, and none is a barrier. These values haven't been checked against measurements. A rebuilt layer's shift of levels depends on the structure that its search ended in, which all the methods share. In 76 such layers a second search moved it by a mean 22% (0.24 eV) in r²SCAN+rVV10, and by up to 2 eV, with a change of sign. It moved 78 plain overlayers' shifts by a mean 4%, and seven of those by 0.05 to 0.5 eV."}], "members": [{"member": "0.9 per nm², or 1/9 for each (1×1) cell of the unreconstructed face", "r²SCAN+rVV10": -0.24, "RPBE": -0.22, "rev-vdW-DF2": -0.21}, {"member": "3.6 per nm², or 4/9 for each (1×1) cell of the unreconstructed face", "r²SCAN+rVV10": -0.64, "RPBE": -0.59, "rev-vdW-DF2": -0.57}, {"member": "8.2 per nm², or 1 for each (1×1) cell of the unreconstructed face", "r²SCAN+rVV10": -1.25, "RPBE": -1.2, "rev-vdW-DF2": -1.12}, {"member": "12.8 per nm², or 14/9 for each (1×1) cell of the unreconstructed face", "note": "Its own record lists a doubt.", "r²SCAN+rVV10": 0.07, "RPBE": 0.13, "rev-vdW-DF2": 0.14}], "agreement": {"margin": 0.03, "all methods": {"on_each_member's_sign": {"agree": 4, "disagree": 0}, "on_each_pair's_order": {"agree": 6, "disagree": 0}}, "RPBE against r²SCAN+rVV10": {"on_each_member's_sign": {"agree": 4, "disagree": 0}, "on_each_pair's_order": {"agree": 6, "disagree": 0}, "mean_difference": 0.045, "mean_absolute_difference_as_percent_of_the_mean_size": 8.2, "mean_absolute_difference_in_changes_between_members_as_percent_of_their_mean_size": 2.8}, "rev-vdW-DF2 against r²SCAN+rVV10": {"on_each_member's_sign": {"agree": 4, "disagree": 0}, "on_each_pair's_order": {"agree": 6, "disagree": 0}, "mean_difference": 0.075, "mean_absolute_difference_as_percent_of_the_mean_size": 13.6, "mean_absolute_difference_in_changes_between_members_as_percent_of_their_mean_size": 6.9}}}, {"quantity": "the energy to take off Co(g), in eV", "methods_and_checks": ["r²SCAN+rVV10. Each value is one local removal from the lowest structure that a search found, with ligands from within 5 Å. What stays behind was only relaxed, so a value is an upper bound, and can jump by several eV between members with the atom that was within reach and how well its hole heals. All the methods share those structures, so their agreement doesn't make such a jump a trend in etching. None has been checked against a measurement. RPBE and rev-vdW-DF2 are single points on the r²SCAN+rVV10 structures and lattice, and of those only rev-vdW-DF2 has dispersion. The cell keeps the untreated lattice, so a modified layer can be strained. Energies have no zero-point, thermal or spin–orbit terms, and none is a barrier."], "members": [{"member": "0.9 per nm², or 1/9 for each (1×1) cell of the unreconstructed face", "note": "Bonds cut: 7 Co–Si and 1 Co–I.", "r²SCAN+rVV10": 6.07, "RPBE": 5.43, "rev-vdW-DF2": 6.33}, {"member": "8.2 per nm², or 1 for each (1×1) cell of the unreconstructed face", "note": "Bonds cut: 7 Co–Si and 1 Co–I.", "r²SCAN+rVV10": 6.56, "RPBE": 5.81, "rev-vdW-DF2": 6.77}, {"member": "12.8 per nm², or 14/9 for each (1×1) cell of the unreconstructed face", "note": "Bonds cut: 3 Co–Si and 3 Co–I. Its own record lists a doubt.", "r²SCAN+rVV10": 3.99, "RPBE": 3.62, "rev-vdW-DF2": 4.45}], "agreement": {"margin": 0.03, "all methods": {"on_each_member's_sign": {"agree": 3, "disagree": 0}, "on_each_pair's_order": {"agree": 3, "disagree": 0}}, "RPBE against r²SCAN+rVV10": {"on_each_member's_sign": {"agree": 3, "disagree": 0}, "on_each_pair's_order": {"agree": 3, "disagree": 0}, "mean_difference": -0.587, "mean_absolute_difference_as_percent_of_the_mean_size": 10.6, "mean_absolute_difference_in_changes_between_members_as_percent_of_their_mean_size": 14.8}, "rev-vdW-DF2 against r²SCAN+rVV10": {"on_each_member's_sign": {"agree": 3, "disagree": 0}, "on_each_pair's_order": {"agree": 3, "disagree": 0}, "mean_difference": 0.31, "mean_absolute_difference_as_percent_of_the_mean_size": 5.6, "mean_absolute_difference_in_changes_between_members_as_percent_of_their_mean_size": 9.7}}}, {"quantity": "the energy to take off CoI₃(g), in eV", "methods_and_checks": ["r²SCAN+rVV10. Each value is one local removal from the lowest structure that a search found, with ligands from within 5 Å. What stays behind was only relaxed, so a value is an upper bound, and can jump by several eV between members with the atom that was within reach and how well its hole heals. All the methods share those structures, so their agreement doesn't make such a jump a trend in etching. None has been checked against a measurement. RPBE and rev-vdW-DF2 are single points on the r²SCAN+rVV10 structures and lattice, and of those only rev-vdW-DF2 has dispersion. The cell keeps the untreated lattice, so a modified layer can be strained. Energies have no zero-point, thermal or spin–orbit terms, and none is a barrier."], "members": [{"member": "3.6 per nm², or 4/9 for each (1×1) cell of the unreconstructed face", "note": "Bonds cut: 7 Co–Si, 3 Co–I and 3 Si–I. It had none of its 3 ligands, and took 3 from other atoms. With the rest in its lowest known form it would be 5.75 eV in r²SCAN+rVV10.", "r²SCAN+rVV10": 5.99, "RPBE": 4.09, "rev-vdW-DF2": 6.0}, {"member": "8.2 per nm², or 1 for each (1×1) cell of the unreconstructed face", "note": "Bonds cut: 3 Si–I, 2 Co–I and 7 Co–Si. It had 1 of its 3 ligands, and took 2 from other atoms.", "r²SCAN+rVV10": 4.84, "RPBE": 1.63, "rev-vdW-DF2": 4.64}, {"member": "12.8 per nm², or 14/9 for each (1×1) cell of the unreconstructed face", "note": "Bonds cut: 3 Si–I, 3 Co–Si and 1 Co–I. It had 3 of its 3 ligands, but by the net change it left 1 of those behind, and took 1 from other atoms. Its own record lists a doubt.", "r²SCAN+rVV10": 2.02, "RPBE": -0.33, "rev-vdW-DF2": 2.14}], "agreement": {"margin": 0.03, "all methods": {"on_each_member's_sign": {"agree": 2, "disagree": 1}, "on_each_pair's_order": {"agree": 3, "disagree": 0}}, "RPBE against r²SCAN+rVV10": {"on_each_member's_sign": {"agree": 2, "disagree": 1}, "on_each_pair's_order": {"agree": 3, "disagree": 0}, "mean_difference": -2.49, "mean_absolute_difference_as_percent_of_the_mean_size": 58.1, "mean_absolute_difference_in_changes_between_members_as_percent_of_their_mean_size": 33.0}, "rev-vdW-DF2 against r²SCAN+rVV10": {"on_each_member's_sign": {"agree": 3, "disagree": 0}, "on_each_pair's_order": {"agree": 3, "disagree": 0}, "mean_difference": -0.0233, "mean_absolute_difference_as_percent_of_the_mean_size": 2.6, "mean_absolute_difference_in_changes_between_members_as_percent_of_their_mean_size": 8.1}}}, {"quantity": "the energy to take off SiI₄(g), in eV", "methods_and_checks": ["r²SCAN+rVV10. Each value is one local removal from the lowest structure that a search found, with ligands from within 5 Å. What stays behind was only relaxed, so a value is an upper bound, and can jump by several eV between members with the atom that was within reach and how well its hole heals. All the methods share those structures, so their agreement doesn't make such a jump a trend in etching. None has been checked against a measurement. RPBE and rev-vdW-DF2 are single points on the r²SCAN+rVV10 structures and lattice, and of those only rev-vdW-DF2 has dispersion. The cell keeps the untreated lattice, so a modified layer can be strained. Energies have no zero-point, thermal or spin–orbit terms, and none is a barrier."], "members": [{"member": "8.2 per nm², or 1 for each (1×1) cell of the unreconstructed face", "note": "Bonds cut: 1 Si–Si, 3 Co–Si, 3 Si–I and 4 Co–I. It had 1 of its 4 ligands, and took 3 from other atoms.", "r²SCAN+rVV10": 3.87, "RPBE": -0.33, "rev-vdW-DF2": 3.0}, {"member": "12.8 per nm², or 14/9 for each (1×1) cell of the unreconstructed face", "note": "Bonds cut: 1 Co–Si and 3 Si–I. It had 3 of its 4 ligands, but by the net change it left 1 of those behind, and took 2 from other atoms. Its own record lists a doubt.", "r²SCAN+rVV10": -0.57, "RPBE": -2.61, "rev-vdW-DF2": -0.4}], "agreement": {"margin": 0.03, "all methods": {"on_each_member's_sign": {"agree": 1, "disagree": 1}, "on_each_pair's_order": {"agree": 1, "disagree": 0}}, "RPBE against r²SCAN+rVV10": {"on_each_member's_sign": {"agree": 1, "disagree": 1}, "on_each_pair's_order": {"agree": 1, "disagree": 0}, "mean_difference": -3.12, "mean_absolute_difference_as_percent_of_the_mean_size": 140.5, "mean_absolute_difference_in_changes_between_members_as_percent_of_their_mean_size": 48.6}, "rev-vdW-DF2 against r²SCAN+rVV10": {"on_each_member's_sign": {"agree": 2, "disagree": 0}, "on_each_pair's_order": {"agree": 1, "disagree": 0}, "mean_difference": -0.35, "mean_absolute_difference_as_percent_of_the_mean_size": 23.4, "mean_absolute_difference_in_changes_between_members_as_percent_of_their_mean_size": 23.4}}}]}